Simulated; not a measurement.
{"formula": "Nb2O5", "space_group": "C2", "property": "band gap", "method": {"name": "HSE06, without phonons or spin–orbit coupling, but for the values that name the coupling", "program": "dft", "known_error": "In our tests on 25 oxides of early transition metals to which it gave 2 to 4 eV, HSE06 missed the measured gap, mostly an edge of absorption, by 0.4 eV on average, and was usually too wide."}, "notes": ["HSE06's band edges were sought on its k-mesh, at points where the ground state's bands lie at or near their edges, and where its own levels pointed to a narrower gap. So a place that symmetry doesn't fix is usually taken from those bands, and is only rough.", "Coordinates of k are in the reciprocal axes of the conventional cell."], "caution": "The crystal's structure or ground state is in some doubt; see the notes after the results.", "values": {"band_gap_eV": 3.28, "gap_type": "indirect", "valence_top_at": "Γ", "conduction_bottom_at": "zone-boundary point k = (0.5, 0.5, 0)", "least_direct_gap_eV": 3.89, "least_direct_gap_at": "near k = (0, 0.55, 0)", "band_gap_with_spin_orbit_eV": 3.28}, "measured": ["Measured on Nb2O5 (phase not stated): band gap 3.4 eV (approximate).", "Measured on Nb2O5 (orthorhombic, Pbam): band gap 3.5 eV.", "Measured on Nb2O5 (U3O8 type): band gap 3.3 eV.", "Measured on Nb2O5 (phase not stated): band gap 3.4 eV (n-type).", "Measured on Nb2O5 (orthorhombic T-phase, Pbam): band gap 3.42 eV (powder, UV-vis spectroscopy)."], "structure": {"cell": {"a": 6.09, "b": 5.152, "c": 5.763, "beta": 118.44}, "sites": [["Nb", "4c", 0.1907, 0, 0.7944], ["O", "2a", 0, 0.242, 0], ["O", "4c", 0.0766, 0.6739, 0.853], ["O", "4c", 0.1758, 0.0225, 0.4634]], "relaxed_in": "r²SCAN", "starting_structure": "a calculated one from the Materials Project"}, "ground_state": {"method": "r²SCAN", "program": "dft", "energy_above_hull_meV_per_atom": 354, "band_gap_eV": 2.3, "magnetic_order": "none"}, "notes_on_the_results": {"notes": ["Spin–orbit coupling doesn't change the gap in r²SCAN on this structure, and so is taken not to change HSE06's.", "The remaining notes are on the crystal's structure and ground state.", "The crystal lies 354 meV per atom above another structure of this formula, a measured one (COD 1528678) in space group C2/c."]}, "run_times": {"this_property": ["HSE06 single point with band energies (7 atoms, 144 k-points, bands at 3 k-points): 52 s on 16 vCPUs (AMD EPYC).", "r²SCAN+SOC single point with band energies (7 atoms, 120 k-points, with a search for the band edges): 38 s on 16 vCPUs (AMD EPYC).", "Together these used 24 vCPU-minutes.", "Of these, the runs added for a study of the band edges with spin–orbit coupling used 10 vCPU-minutes."]}}